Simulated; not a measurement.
{"formula": "Sr2ZnGa5", "space_group": "Cmcm", "property": "orbital make-up of the electronic states", "method": {"name": "r²SCAN, with Löwdin's projections of the states", "program": "our DFT code", "known_error": "In our tests on 61 crystals, our DFT code and VASP agreed within 0.05 eV on a centre and 1 point on a share nine times in ten, but another choice of orbitals often changes a share by 10 to 60% of itself, and typically moves a centre by 0.1 eV, or by 0.3 for an early metal's d and 0.7 for a metal's p."}, "notes": ["Our DFT code projects the states on free atoms' orbitals, made orthogonal by Löwdin's method, and our own script averages over energy, so counts and shares are approximate.", "A shell's centre is the mean energy of the middle 80% of its filled states, over all its element's atoms, and its marks are the means around their 10% and 90% points. Its count includes its share of the bonds, so a formally empty shell has one too.", "In our tests against measurement (in arXiv:1505.05245 and arXiv:2007.11150), r²SCAN put the d states of Zn and Cd 1.6 to 3.2 eV too high.", "Energies are from the Fermi level, and states are counted down to −17 eV. A shell may have gaps between its marks, so its centre is a mean and needn't be a level. Weight in a distant band can pull a mark far out, and the centre too.", "Densities of states are of both spins, and are converged to about 5%, except beside narrow peaks and in dips. Those at the Fermi level are averaged over about 0.1 eV, so beside a steep edge they take in its tail.", "The rest of the states lies in shells that aren't named, such as most elements' outer s, or in no orbital, as between the atoms. Most metals' empty p shells aren't projected on, so their neighbours' counts and shares take in part of that weight.", "The empty d shell of Sr is projected on for the shares, and not for the counts.", "The d shell of Sr is wide enough to take in part of the neighbours' states, so its weight at the Fermi level can be too high."], "structure": {"cell": {"a": 4.319, "b": 18.591, "c": 9.044}, "sites": [["Sr", "4a", 0, 0, 0], ["Sr", "4c", 0, 0.2117, 0.25], ["Zn", "4c", 0, 0.568, 0.25], ["Ga", "4c", 0, 0.4262, 0.25], ["Ga", "8f", 0, 0.1741, 0.6114], ["Ga", "8f", 0, 0.3627, 0.5116]], "relaxed_in": "r²SCAN", "starting_structure": "a calculated one from the Alexandria database"}, "values": {"filled_shells": {"Zn 3d": {"electrons_per_atom": 10.0, "centre_eV": -7.41, "lower_mark_eV": -7.6, "upper_mark_eV": -7.2}, "Ga 4s": {"electrons_per_atom": 1.2, "centre_eV": -6.22, "lower_mark_eV": -9.3, "upper_mark_eV": -2.2}, "Ga 4p": {"electrons_per_atom": 2.4, "centre_eV": -2.72, "lower_mark_eV": -7.2, "upper_mark_eV": -0.5}}, "states_at_the_fermi_level_per_eV_per_atom": 0.29, "mean_states_per_eV_per_atom_in_ranges_from_the_fermi_level": {"−1.5 to 0 eV": 0.45, "−0.3 to 0 eV": 0.36, "0 to 0.3 eV": 0.27, "0 to 1.5 eV": 0.31}, "shares_at_the_fermi_level_percent": {"Ga 4p": 53, "Sr 4d": 30, "Ga 4s": 5, "the rest": 11}, "states_at_the_fermi_level_per_eV_per_atom_of_its_element": {"Sr 4d": 0.34, "Zn 3d": 0.007, "Ga 4s": 0.022, "Ga 4p": 0.24}}, "ground_state": {"method": "r²SCAN", "program": "our DFT code", "energy_above_hull_meV_per_atom": 71, "magnetic_order": "none"}, "notes_on_the_results": {"notes": ["Within 1.5 eV of the Fermi level the density of states, per eV and atom and averaged over about 0.1 eV, is highest (0.55) at −0.60 eV. It stays above half of that from −2.88 to +0.13 eV, which reaches beyond those 1.5 eV. Within 1.5 eV of the Fermi level it is lowest (0.26) at +0.25 eV."]}, "run_times": {"this_property": ["Our DFT code, r²SCAN single point with density of states, 2 runs (16 atoms, 324 k-points, 2,048-point k-mesh for the density of states): 80 s to 2.2 min each on 16 vCPUs.", "Of these, the runs added for the analysis of the shells (methods run: r²SCAN) used 35 vCPU-minutes.", "Of these, the runs added for the analysis of the Fermi level (methods run: r²SCAN) used 21 vCPU-minutes.", "A calculation may also rest on runs that weren't added for it."]}}